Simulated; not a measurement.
{"formula": "KYbW2O8", "space_group": "C2/c", "property": "a calculation that gave no result", "of": "the optical frequencies, with the atoms that move in each", "method": {"name": "lattice dynamics at Γ, starting from the crystal as relaxed in HSE06+D3", "program": "our DFT code", "in_general": "The harmonic frequencies at the zone centre of the primitive cell are calculated in the ground state's own method and magnetic order, for a metal or an insulator. They leave out the longitudinal shift, anharmonicity and the rest of the zone, so they can't show that a crystal is stable. Against 15 or more crystals' measurements, r²SCAN's and HSE06's highest frequency was typically 2 or 3% off, more if soft. Our DFT code gives the force constants, or VASP the forces on displaced atoms, from which our own scripts take them. The scripts impose the crystal's symmetry and the acoustic sum rule, and find the modes."}, "notes": ["Its times may leave out other runs that it had begun."], "structure": {"cell": {"a": 10.534, "b": 10.209, "c": 7.422, "beta": 130.7}, "sites": [["K", "4e", 0, 0.2018, 0.25], ["Yb", "4e", 0, 0.7726, 0.25], ["W", "8f", 0.198, 0.4998, 0.735], ["O", "8f", 0.0227, 0.3908, 0.969], ["O", "8f", 0.1241, 0.0826, 0.6867], ["O", "8f", 0.1923, 0.4245, 0.4456], ["O", "8f", 0.2227, 0.1589, 0.1243]], "relaxed_in": "HSE06+D3", "starting_structure": "a calculated one from the Materials Project"}, "notes_on_the_results": {"notes": ["The electrons, or their response, did not reach self-consistency."]}, "run_times": {"this_calculation": ["Our DFT code, HSE06+D3 DFPT Γ-point phonons with their ground state, stopped by an error, 2 runs (24 atoms, 16 k-points, spin-polarised): 9.6 to 18 min each on 32 vCPUs."]}}